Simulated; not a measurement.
{"formula": "TlTaS3", "space_group": "Pnma", "property": "an insulator's quasiparticle gap, with spin–orbit coupling", "method": {"name": "G₀W₀ with spin–orbit coupling, starting from the crystal as relaxed in r²SCAN", "program": "dft", "run_in": "G₀W₀ with spin–orbit coupling", "as_run": ["G₀W₀ from r²SCAN, by the DFT code, on the structure that r²SCAN relaxed in the DFT code, with the screening's full dependence on frequency and without phonons. Each band edge is then moved as spin–orbit coupling moves it in r²SCAN."], "by_quantity": ["band gap, least direct gap: G₀W₀ from r²SCAN, plus r²SCAN's shift by spin–orbit coupling"], "in_general": "One step of many-body perturbation theory corrects the band edges, usually r²SCAN's. With elements beyond Ni, each then moves as spin–orbit coupling moves it in r²SCAN. Excitons and phonons are left out. On 23 heavy-atom crystals it missed measured gaps by 0.2 eV on average and 0.9 at worst, mostly too wide. Beyond those, CsF's was 0.8 too narrow. Copper's filled d levels make gaps about 1 eV too narrow, probably partly because our basis is incomplete. The DFT code calculates the quasiparticle levels, and r²SCAN's with and without the coupling. Our own scripts extrapolate the first in plane waves and k-points, interpolate them onto the crystal's denser bands, and add the coupling's effect.", "caveats": ["No parameter was fitted to measurement, but r²SCAN is G₀W₀'s usual start here because it came nearest to measured gaps in tests, which may have included this crystal."]}, "notes": ["G₀W₀ from r²SCAN, by the DFT code, on the structure that r²SCAN relaxed in the DFT code, with the screening's full dependence on frequency and without phonons. Each band edge is then moved as spin–orbit coupling moves it in r²SCAN."], "caution": "Some of these results are doubtful; see the notes after them.", "structure": {"cell": {"a": 9.34, "b": 3.519, "c": 14.456}, "sites": [["Tl", "4c", 0.0253, 0.25, 0.1726], ["Ta", "4c", 0.3389, 0.25, 0.9305], ["S", "4c", 0.2461, 0.25, 0.7875], ["S", "4c", 0.3082, 0.25, 0.5], ["S", "4c", 0.479, 0.25, 0.0982]], "relaxed_in": "r²SCAN", "starting_structure": "a measured one from the Crystallography Open Database"}, "values": {"band_gap_by_G₀W₀_plus_r²SCAN's_shift_by_spin–orbit_coupling_in_eV": 1.31, "least_direct_gap_by_G₀W₀_plus_r²SCAN's_shift_by_spin–orbit_coupling_in_eV": 1.33, "excess_of_the_least_direct_gap_over_the_band_gap_by_G₀W₀_plus_r²SCAN's_shift_by_spin–orbit_coupling_in_eV": 0.02}, "notes_on_the_results": {"notes": ["Band gap in G₀W₀, with spin–orbit coupling: 1.31 eV, indirect, from Γ to a point near k = (0.27, 0, 0). At their nearest, the two edges' k-points lie 0.18 Å⁻¹ apart. The least direct gap is 1.33 eV, at a point near k = (0.17, 0, 0). Here k is in the reciprocal axes of the conventional cell. Without the coupling the band gap is 1.31 eV. The steps and the error that follow are of that gap.", "In r²SCAN, G₀W₀'s two edge states lie 0.73 eV apart. With bare exact exchange in place of r²SCAN's exchange and correlation they would lie 6.4 eV apart, so screening takes back 5.1 eV. The quasiparticles' weights Z are 0.75 at the top and 0.75 at the bottom.", "Convergence: 24 k-points, with the screening and the empty bands cut off at 100 eV, give an unconverged 1.25 eV. Extrapolating the mesh, from 12 and 24 points, changes that by +0.02 eV. Extrapolating the basis, by runs with harder PAW files and cutoffs of up to 260 eV on a coarser mesh, and by a remainder that is fitted to higher cutoffs in small cells, changes it by +0.05 eV. An edge lies between the mesh's points, where the correction is interpolated. The numerical error is about ±0.06 eV, mostly from the basis."], "on_the_method": {"caveats": ["An edge lies between the mesh's points, where the correction is interpolated. The numerical error is about ±0.06 eV, mostly from the basis."], "uncertainty_of_the_calculation": {"band gap": "0.06 eV"}}}, "run_times": {"this_calculation": ["G₀W₀@r²SCAN quasiparticle energies with their ground state, 3 runs (20 atoms): from 54 s (12 k-points, 1,167 bands, 100 eV screening cutoff) to 74 s (3 k-points, 2,419 bands, 165 eV screening cutoff) on 16 vCPUs, summing to 3.2 min.", "G₀W₀@r²SCAN quasiparticle energies with their ground state, 2 runs (20 atoms, 3 k-points): 30 s (1,167 bands, 100 eV screening cutoff) and 48 s (1,293 bands, 105 eV screening cutoff) on 4 vCPUs (AMD EPYC).", "G₀W₀@r²SCAN quasiparticle energies with their ground state (20 atoms, 3 k-points, 4,655 bands, 260 eV screening cutoff): 91 s on 60 vCPUs (AMD EPYC).", "r²SCAN single point with band energies, 2 runs (20 atoms, 60 k-points): 10 s (bands at 3 k-points) and 12 s (bands at 9 k-points) on 4 vCPUs (AMD EPYC).", "r²SCAN+SOC single point with band energies (20 atoms, 32 k-points, with a search for the band edges over many further k-points): 55 s on 16 vCPUs (AMD EPYC).", "Together these used 2.7 vCPU-hours."]}}